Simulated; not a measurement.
{"formula": "Li2CuNpSe4", "space_group": "P2/m", "property": "band gap", "method": {"name": "HSE06, without phonons or spin–orbit coupling", "program": "dft"}, "notes": ["HSE06 exaggerates a metal's splitting of the spins, and can make a half-metal of one that really has no such gap, or no moments.", "The calculation keeps the crystal's symmetry, so it could miss a gap that needs orbitals or charges to order, or atoms to pair.", "The remaining notes are on the crystal's structure and ground state.", "A partly filled 5f shell has several states in r²SCAN, and a calculation can end in one that is up to 0.1 eV per atom above the lowest, with another gap and another ranking of the magnetic orders.", "The ground state's moments on neptunium are the spins alone, without the orbital moments that spin–orbit coupling brings. The real moments on neptunium, and their order, may be quite different, or they may vanish.", "r²SCAN puts the filled 5f levels of neptunium too high and the empty ones too low, which can close a gap, and then makes its magnetic order unreliable.", "r²SCAN can give a metal moments that are too large, or that the real one lacks, and can choose the wrong order."], "caution": "Some of these results are doubtful; see the notes after them.", "structure": {"cell": {"a": 6.483, "b": 4.019, "c": 6.805, "beta": 107.71}, "sites": [["Li", "1a", 0, 0, 0], ["Li", "1e", 0.5, 0.5, 0], ["Cu", "1f", 0, 0.5, 0.5], ["Np", "1g", 0.5, 0, 0.5], ["Se", "2m", 0.241, 0, 0.749], ["Se", "2n", 0.229, 0.5, 0.2588]], "relaxed_in": "r²SCAN", "starting_structure": "a calculated one from the Alexandria database"}, "values": {"band_gap_eV": 0.0, "gap_of_one_spin_eV": 2.54}, "ground_state": {"method": "r²SCAN", "program": "dft", "energy_above_hull_meV_per_atom": 94, "band_gap_eV": 0.0, "band_gap_with_spin_orbit_eV": 0.0, "magnetic_order": "ferrimagnetic", "kind_of_order_is_decided_in_this_method": false}, "notes_on_the_results": {"notes": ["The bands touch, cross or nearly do, so any gap is under 0.05 eV.", "The band edges aren't followed once the gap has closed, so how far the bands overlap or have crossed is unknown.", "It is a half-metal in HSE06: the minority spin has a gap of 2.54 eV, with the Fermi level about 0.4 eV above the gap's lower edge.", "In r²SCAN it isn't a half-metal.", "The remaining notes are on the crystal's structure and ground state.", "The magnetic order is undecided, since the states that were compared may fill their orbitals differently.", "Spin–orbit coupling takes the ground state's density of states at the Fermi level from 0.32 to 0.23 per eV per atom."], "on_the_method": {"known_error": "In our tests HSE06 and r²SCAN disagreed on which magnets are half-metals, as on Co₂MnSi and Co₂FeSi, and we have no test of one spin's gap against measurement."}}, "run_times": {"this_property": ["HSE06 single point with band energies, with its SCF unconverged, 2 runs (8 atoms, 96 k-points, spin-polarised): 38 s (bands at 16 k-points) and 42 s (bands at 10 k-points) on 16 vCPUs (AMD EPYC).", "HSE06 single point with band energies, 3 runs (8 atoms, 96 k-points, spin-polarised): from 8.0 min to 16 min (both of those: bands at 16 k-points) on 16 vCPUs (AMD EPYC), summing to 39 min.", "PBEsol+U single point, 2 runs (8 atoms, 18 k-points, spin-polarised): 3 to 27 s each on 4 vCPUs (AMD EPYC).", "PBEsol+U search for the lowest filling of the orbitals (8 atoms, 18 k-points, spin-polarised, light settings): 7 s on 4 vCPUs (AMD EPYC).", "Together these used 11 vCPU-hours."]}}